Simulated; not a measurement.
{"formula": "Sc2PtAuGa4", "space_group": "Amm2", "property": "relaxed structure and formation energy", "method": {"name": "r²SCAN", "program": "dft", "known_error": "On alloys and other crystals with few anions or none in our tests, it missed measured formation enthalpies by 0.05 eV per atom and volumes by 1.5% on average. Its competing phases and elements may have used any of our builds. Put on one zero, their energies agreed within 0.13 meV per atom in nine of ten, but about one magnetic run in fifty ended in another state."}, "notes": ["A learned potential took the relaxation's first steps, and DFT finished it. No distortion of lower symmetry was looked for, except any that an order of spins or orbitals brings, so the crystal may be unstable against one.", "The values with spin–orbit coupling rest on a further run, with no atom moved. All the others leave it out.", "The hull is built from a list of measured and predicted phases of these elements, in the same method. Most of those were relaxed by a learned potential and then loosely by DFT, which in a few left the potential's cell as it was.", "In our tests the cohesive energies of 22 transition metals missed by 0.4 eV per atom on average, and a compound carries its elements' errors in proportion.", "The states at the Fermi level are averaged over about 0.1 eV.", "A label such as Sc1 counts that element's sites, in the structure's order.", "The formation energy is relative to hcp Sc (ferromagnetic in r²SCAN, unlike the real metal; the moments lower that metal by about 40 meV per Sc atom), fcc Pt, fcc Au and α-Ga.", "Our list of phases has no other structure of this formula, so none was compared."], "structure": {"cell": {"a": 6.521, "b": 4.271, "c": 9.849}, "sites": [["Sc", "2a", 0, 0, 0], ["Sc", "2b", 0.5, 0, 0.1684], ["Pt", "2a", 0, 0, 0.2868], ["Au", "2b", 0.5, 0, 0.8795], ["Ga", "4c", 0.1979, 0, 0.7077], ["Ga", "4c", 0.2944, 0, 0.4581]], "relaxed_in": "r²SCAN", "before_relaxation": {"source": "a calculated one from the Open Quantum Materials Database", "space_group": "Amm2", "cell": {"a": 6.572, "b": 4.278, "c": 9.929}, "sites": [["Sc", "2a", 0, 0, 0], ["Sc", "2b", 0.5, 0, 0.1643], ["Pt", "2a", 0, 0, 0.2855], ["Au", "2b", 0.5, 0, 0.8771], ["Ga", "4c", 0.1982, 0, 0.7065], ["Ga", "4c", 0.293, 0, 0.4567]]}}, "values": {"formation_energy_eV_per_atom": -0.798, "energy_above_hull_meV_per_atom": 0, "cohesive_energy_eV_per_atom": 4.36, "band_gap_eV": 0.0, "states_at_fermi_level_per_eV_per_atom": 0.24, "unenhanced_sommerfeld_coefficient_mJ_per_K2_per_mol_of_atoms": 0.56, "density_g_per_cm3": 9.21, "volume_Å3_per_atom": 17.14, "magnetic_order": "none", "formation_energy_with_spin_orbit_eV_per_atom": -0.806, "band_gap_with_spin_orbit_eV": 0.0, "states_at_fermi_level_with_spin_orbit_per_eV_per_atom": 0.24, "dimensions_of_bonding": 3, "is_polar": true, "nearest_neighbours_Å": {"Ga–Ga": 2.54, "Pt–Ga": 2.56, "Au–Ga": 2.6, "Sc–Pt": 2.82, "Sc–Au": 2.85}, "neighbours": {"Sc1": "3 Pt (1 at 2.82 and 2 at 3.00 Å), 10 Ga (4 at 2.90, 2 at 3.16 and 4 at 3.23 Å), 2 Au at 3.47 Å and 2 Sc at 3.66 Å", "Sc2": "3 Au (1 at 2.85 and 2 at 2.98 Å), 10 Ga (4 at 2.93, 2 at 3.15 and 4 at 3.26 Å), 2 Pt at 3.46 Å and 2 Sc at 3.66 Å", "Pt": "6 Ga (2 at 2.56 and 4 at 2.61 Å) and 3 Sc (1 at 2.82 and 2 at 3.00 Å)", "Au": "6 Ga (2 at 2.60 and 4 at 2.64 Å) and 3 Sc (1 at 2.85 and 2 at 2.98 Å)", "Ga1": "2 Ga at 2.54 and 2.58 Å, 1 Au at 2.60 Å, 2 Pt at 2.61 Å and 5 Sc (2 at 2.93, 1 at 3.16 and 2 at 3.23 Å)", "Ga2": "2 Ga at 2.54 and 2.68 Å, 1 Pt at 2.56 Å, 2 Au at 2.64 Å and 5 Sc (2 at 2.90, 1 at 3.15 and 2 at 3.26 Å)"}, "lowest_mixture_of_other_formulas": [{"formula": "ScPtGa2", "space_group": "Cmcm", "share_of_atoms": 0.4, "formation_energy_eV_per_atom": -0.954, "structure_is_by_analogy": true}, {"formula": "ScAuGa", "space_group": "Imm2", "share_of_atoms": 0.225, "formation_energy_eV_per_atom": -0.805, "structure_is_by_analogy": true}, {"formula": "Sc3PtGa5", "space_group": "P-62m", "share_of_atoms": 0.225, "formation_energy_eV_per_atom": -0.868, "structure_is_by_analogy": true}, {"formula": "AuGa2", "space_group": "Fm-3m", "share_of_atoms": 0.15, "formation_energy_eV_per_atom": -0.225, "structure_is_from": "the Materials Project"}], "energy_above_that_mixture_meV_per_atom": -6}, "notes_on_the_results": {"notes": ["The relaxed crystal is itself among the listed phases, one from OQMD.", "No lower state came from starting with parallel spins."]}, "run_times": {"relaxation_and_ground_state": ["The learned potential PET-MAD, first guess at the structure, which DFT may not use (8 atoms): 12 s on 4 vCPUs (Intel Xeon).", "r²SCAN single point, 5 runs (8 atoms): from 13 s (72 k-points, spin-polarised) to 33 s (600 k-points) on 4 vCPUs (AMD EPYC), summing to 1.9 min.", "r²SCAN relaxation (8 atoms, 300 k-points, 6 steps): 15 s on 16 vCPUs (AMD EPYC).", "r²SCAN single point with band energies (8 atoms, 320 k-points, bands at 261 k-points): 17 s on 16 vCPUs (AMD EPYC).", "r²SCAN single point with density of states (8 atoms, 162 k-points, 1,296-point k-mesh for the density of states): 13 s on 16 vCPUs (AMD EPYC).", "r²SCAN+SOC single point with density of states (8 atoms, 162 k-points, 1,296-point k-mesh for the density of states): 34 s on 16 vCPUs (AMD EPYC).", "Together these used 29 vCPU-minutes."]}}